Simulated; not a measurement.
{"formula": "Mg2ZnO3", "space_group": "Cmc2_1", "property": "point defect", "of": {"defect": "Li on Zn's site"}, "method": {"name": "r²SCAN supercell at one k-point, searched from several starting structures in PBEsol, corrected for its size, and set against HSE06's band edges", "program": "VASP 6.6.1, with our DFT code for the band edges and the permittivity, and pydefect 0.10.1 for the correction", "known_error": "Twenty-four acceptors' levels were 0.26 eV from measured ones on average, and mostly too deep, and localised holes were up to 0.8 eV too deep; formation energies were 0.5 eV off for Schottky and Frenkel pairs, nearly all in halides, and a like calculation of neutral oxygen vacancies was 0.8 eV off."}, "notes": ["Charges from +1 to −1 were calculated, in a supercell of 72 atoms whose images lie 9.8 Å apart. There, at one mean-value k-point, away from Γ, VASP relaxed ten defect structures with PBEsol, and then, with r²SCAN, the best at each charge that the defect held. A relaxation stops, often at its first step in the second functional, once it is predicted to gain under 4 meV more in the first or 8 meV in the second, and that gain is counted. One that runs out of steps may have up to 50 meV left. The size correction (after Kumagai and Oba) uses a static permittivity of 6.1 to 7.3 by axis.", "The remaining notes are on the crystal's structure and ground state.", "The gap in r²SCAN is typically 20 to 30% too narrow, by our tests."], "caution": "Some of these results are doubtful; see the notes after them.", "values": {"host_band_gap_eV": 4.3, "stable_charges": [0, -1], "further_charges_may_be_stable": true, "transition_levels": [{"charges": "0/-1", "above_valence_band_eV": 1.51, "below_conduction_band_eV": 2.79, "kind": "hole localised at the defect"}], "formation_energy_with_fermi_level_at_valence_band_top_eV": {"0": 1.55, "-1": 3.05}, "formation_energy_with_fermi_level_in_mid_gap_eV": 0.9, "growth_for_these_energies": {"favours_the_defect": "most", "chemical_potentials_from_elements_at_0_K_eV": {"Li": -2.47, "Zn": -2.17}, "in_equilibrium_with": ["the phases into which the crystal would decompose, in its place", "O₂ gas at 1000 K and 1 bar", "solid ZnO from the Materials Project", "solid Li₁₀Zn₄O₉ from the Materials Project"]}, "unpaired_electrons": {"0": 1, "-1": 0}, "capture_of_a_carrier": {"charge_before": 0, "captures": "electron", "zero_phonon_line_eV": 2.79, "relaxation_energy_eV": 0.99, "mean_phonon_energy_meV": 58, "huang_rhys_factor": 17.2, "classical_barrier_to_nonradiative_capture_eV": 0.82, "emission_peak_if_radiative_eV": 1.8, "emission_width_at_300_K_eV": 0.63}}, "structure": {"cell": {"a": 9.781, "b": 5.645, "c": 5.131}, "sites": [["Mg", "8b", 0.1663, 0.168, 0], ["Zn", "4a", 0, 0.3324, 0.4979], ["O", "4a", 0, 0.3329, 0.8865], ["O", "8b", 0.1677, 0.1648, 0.3856]], "relaxed_in": "r²SCAN", "starting_structure": "a calculated one from the Alexandria database"}, "ground_state": {"method": "r²SCAN", "program": "our DFT code", "energy_above_hull_meV_per_atom": 72, "magnetic_order": "none"}, "notes_on_the_results": {"notes": ["Aligned by the mean electrostatic potential, HSE06's valence-band top lies 0.87 eV below r²SCAN's, and its conduction-band bottom 0.26 eV above r²SCAN's, whose gap is 3.17 eV with the supercell's settings. Unless it is said below, a deep level stays put while those edges move, so its depth changes by that edge's shift.", "At the level (0/−1) the hole is localised on a single O (one with 1 Li, 2 Mg and 1 Zn neighbours). Its energy is taken from the orbital that it empties, in the distorted cell with that orbital filled, since r²SCAN would spread it out, and moves with the valence-band top from r²SCAN to HSE06. It isn't known whether the defect can turn positive, since no starting structure put a second hole into the first one's distortion.", "At a charge of −1, it has 4 O at 1.99 to 2.03 Å, where Zn had 4 O at 1.98 Å. At a charge of 0 the defect has the localised hole. 74% of its orbital is on one O, with 9% on one Zn nearby. The O's 2 bonds to Mg, of 1.93 Å, lengthen by 0.08 Å, its bond to Zn, of 1.95 Å, lengthens by 0.05 Å, and its bond to Li, of 2.00 Å, lengthens by 0.43 Å. The O moves 0.22 Å relative to those neighbours.", "These energies put the crystal 72 meV per atom above its competing phases of other formulas, so it is taken as level with them, which narrows the chemical potentials' range or fixes them.", "At a charge of 0 the defect can capture an electron from the conduction-band bottom, which frees 2.79 eV. The atoms then move, by 1.9 amu^½ Å in mass-weighted distance, and give 0.99 eV to phonons, so the emission peaks at 1.80 eV. Of that relaxation, 0.32 eV is the correction for the cell's size, mostly for the ions' polarisation beyond it. The motion and its forces are only those within the cell. By the forces that set off that motion, the phonons' mean energy is 58 meV, and so the Huang–Rhys factor is 17. That makes the band 0.56 eV wide at half its height in the cold, and 0.63 eV at 300 K. The two states' parabolas cross 0.82 eV up, which is the classical barrier to capture without light. Any error in HSE06's gap passes into these energies. Stiff modes rule the phonons' mean energy, so the Huang–Rhys factor is a lower bound. In our tests in GaN, this method's emission peaks were 0.15 to 0.9 eV too low.", "By this method a hole also traps itself in the perfect crystal, by 0.38 eV, so no more than the rest of its depth binds it to the defect.", "With the Fermi level at the valence-band top, the formation energy is 2.58 eV at a charge of +1. By these runs that charge is never stable, and in a larger cell the defect may not keep it.", "O₂ is taken as no richer than at 1000 K and 1 bar, and all else is at 0 K. With the Fermi level less than 1.24 eV below the conduction-band bottom its energy is below zero, so it would form until it had pushed the Fermi level back. No growth is in equilibrium with so unstable a crystal. Its own atoms' chemical potentials are on average 0.07 eV higher than those that are used, and one element's may be many times that, which would shift the formation energies, but not the levels.", "Only the nearest neighbours are listed, so longer bonds may be left out. HSE06 often makes so wide a gap too narrow, by a few tenths of an eV or, in the widest, by over 2 eV, so levels may lie further from one edge or both than is given, and one just inside the true gap may be missed. The edges' error also passes into the formation energies of charged states, and of those with a shallow or localised carrier.", "The remaining notes are on the crystal's structure and ground state.", "Another structure of this formula, one from the Materials Project in space group P-3m1, lies 38 meV per atom below the crystal."]}, "run_times": {"this_property": ["Our DFT code, r²SCAN single point (12 atoms, 72 k-points): 8 s on 4 vCPUs (AMD EPYC).", "Our DFT code, HSE06 single point (12 atoms, 36 k-points): 18 s on 16 vCPUs (AMD EPYC).", "Our DFT code, r²SCAN single point with band energies (12 atoms, 150 k-points, bands at 4 k-points): 12 s on 4 vCPUs (AMD EPYC).", "Our DFT code, r²SCAN DFPT Γ-point phonons, permittivity and Born charges with their ground state (12 atoms, 72 k-points, further k-points of its own for the field's response): 24 s on 16 vCPUs (AMD EPYC).", "pydefect, finite-size charge corrections, 12 runs: 2 to 3 s each on 4 vCPUs (AMD EPYC), summing to 27 s.", "Its runs, timed or not, include those on the perfect crystal, and any on an element, but not those behind its hull of competing phases."]}}